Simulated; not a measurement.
{"formula": "MnPd5Au6", "space_group": "Cmmm", "property": "electric field gradients and quadrupole couplings", "method": {"name": "r²SCAN", "program": "our DFT code", "known_error": "These runs use our DFT code's usual PAW data, as the ground state did."}, "notes": ["The gradients are for atoms at rest. Vzz is the tensor's principal value of largest size. A coupling is the size of eQVzz/h, for the isotope's tabulated quadrupole moment Q (Stone, IAEA, INDC(NDS)-0833, 2021). A site's number counts its element's sites in the structure's order.", "Spin–orbit coupling is left out, which can move the gradients at and beside Au. In our tests it moved some heavy elements' by next to nothing, and Bi's in Bi₂Se₃ by over half.", "The gradients are those of the magnetic state, whose order, uneven filling of the orbitals or slight distortion can give a site a gradient or an asymmetry that the structure's symmetry forbids. Where it makes a site's atoms differ, the largest is given. An NQR line leaves out the hyperfine field of that order, which would split it.", "The remaining notes are on the crystal's structure and ground state.", "r²SCAN can give a metal moments that are too large, or that the real one lacks, and can choose the wrong order."], "caution": "Some of these results are doubtful; see the notes after them.", "structure": {"cell": {"a": 4.044, "b": 12.093, "c": 7.931}, "sites": [["Mn", "2a", 0, 0, 0], ["Pd", "2d", 0, 0, 0.5], ["Pd", "4i", 0, 0.3374, 0], ["Pd", "4j", 0, 0.3337, 0.5], ["Au", "4l", 0, 0.5, 0.2502], ["Au", "8n", 0, 0.1668, 0.2491]], "relaxed_in": "r²SCAN", "starting_structure": "a calculated one from the Alexandria database"}, "values": {"sites": {"Mn": {"Vzz_1e21_V_per_m2": 0.75, "asymmetry": 0.58, "isotope": "55Mn", "quadrupole_coupling_size_MHz": 5.99, "highest_NQR_line_MHz": 1.7}, "Pd1": {"Vzz_1e21_V_per_m2": 0.63, "asymmetry": 0.11, "isotope": "105Pd", "quadrupole_coupling_size_MHz": 10.1, "highest_NQR_line_MHz": 3.02}, "Pd2": {"Vzz_1e21_V_per_m2": -2.51, "asymmetry": 0.09, "isotope": "105Pd", "quadrupole_coupling_size_MHz": 40.1, "highest_NQR_line_MHz": 12.0}, "Pd3": {"Vzz_1e21_V_per_m2": null}, "Au1": {"Vzz_1e21_V_per_m2": 4.77, "asymmetry": 0.93, "Vzz_axis": "along a", "isotope": "197Au", "quadrupole_coupling_size_MHz": 63.0, "highest_NQR_line_MHz": 35.8}, "Au2": {"Vzz_1e21_V_per_m2": 4.74, "asymmetry": 0.27, "Vzz_axis": "along its bonds to Mn and Pd", "isotope": "197Au", "quadrupole_coupling_size_MHz": 62.7, "highest_NQR_line_MHz": 31.8}}}, "ground_state": {"method": "r²SCAN", "program": "our DFT code", "energy_above_hull_meV_per_atom": 9, "magnetic_order": "ferromagnetic", "kind_of_order_is_decided_in_this_method": false}, "notes_on_the_results": {"notes": ["In 10²¹ V/m², Vzz comes out as +0.13 (asymmetry 0.86) at Pd3. That isn't given as a value, since it changes much with the k-points.", "By Löwdin's projections in our DFT code, Au1's d orbitals hold 9.73 electrons, and dxy + dx²−y² − (dxz + dyz)/2 − dz² is +0.01, with z along the axis of Vzz; Au2's d orbitals hold 9.73 electrons, and dxy + dx²−y² − (dxz + dyz)/2 − dz² is +0.01, with z along the axis of Vzz. These counts move charge from anions to cations, so they compare only between sites with like neighbours, and to about 0.03 electron. A positive imbalance makes Vzz more positive, but uneven p orbitals, which aren't counted, often outweigh it.", "The gradient at Pd1 and Pd2 is what is left of large parts that cancel. In our repeats of gradients over 0.3 × 10²¹ V/m² that passed our other checks, our DFT code's and VASP's sizes differed by over a quarter at 3 of 36 sites of Pd.", "The gradient at Au1 and Au2 is less sure than the known error says. Those of linear gold(I) were 11 to 38% too small, and those of square-planar gold(III) up to 1.9 mm/s off, most of all where the measured one is near zero.", "At Mn, Pd1 and Pd2, a coarser mesh of k-points may change the gradient by up to a quarter, or by 0.04 × 10²¹ V/m² where it is small.", "Where the asymmetry is near 1, Vzz's sign and axis say little.", "The remaining notes are on the crystal's structure and ground state.", "The magnetic order is undecided, since the lowest states are too close to rank with confidence."]}, "run_times": {"this_property": ["Our DFT code, r²SCAN single point with electric field gradients, 3 runs (12 atoms, 960 k-points, spin-polarised): 50 s to 3.7 min each on 16 vCPUs (Intel Xeon), summing to 6.1 min.", "Our DFT code, r²SCAN search for the lowest filling of the orbitals with electric field gradients (12 atoms, 960 k-points, spin-polarised): 8.6 min on 16 vCPUs (Intel Xeon).", "Our DFT code, r²SCAN single point with electric field gradients on a coarser k-mesh as a check (12 atoms, 432 k-points, spin-polarised): 43 s on 16 vCPUs (Intel Xeon).", "Our DFT code, r²SCAN single point (12 atoms, 432 k-points, spin-polarised): 56 s on 16 vCPUs (AMD EPYC).", "Together these used 4.4 vCPU-hours."]}}